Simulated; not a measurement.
{"material": "amorphous Co₉₀P₁₀", "nominal_atomic_percent": {"Co": 90.0, "P": 10.0}, "how_its_cells_were_made": "The learned potential PET-OMat-S 1.0 cooled 4 melts of about 100 atoms (starting temperature 1700 to 1900 K) at 21 to 170 K/ps, with its pressure corrected to DFT's, to 45% of their starting temperature, and then to 300 K in a few ps. VASP, in r²SCAN at one k-point, with collinear spin from a ferromagnetic start, then relaxed each glass's atoms and volume at 0 K. So fast a quench leaves more disorder than a real glass has, and the composition may really crystallise or unmix.", "cell": "Number 3 of 4. One cell's values scatter about the glass's.", "atoms_in_the_cell": {"Co": 90, "P": 10}, "structure": {"method": "A learned potential's quench, relaxed in r²SCAN by VASP.", "cubic_cell_side_angstrom": 10.306, "positions_angstrom": {"Co": [[2.53, 2.46, 2.68], [1.4, 6.43, 4.36], [6.77, 8.18, 8.02], [3.98, 4.26, 1.75], [5.72, 3.32, 3.13], [6.68, 10.19, 2.21], [9.18, 7.27, 0.33], [0.52, 0.51, 6.18], [4.77, 9.8, 7.86], [8.25, 2.87, 4.47], [8.63, 4.91, 10.27], [6.31, 4.17, 0.36], [4.1, 7.29, 4.17], [1.28, 4.72, 6.15], [10.13, 1.07, 0.29], [10.23, 10.06, 3.93], [8.02, 3.82, 2.24], [2.45, 5.63, 8.29], [3.12, 9.01, 1.34], [7.41, 5.04, 4.17], [6.42, 1.22, 4.3], [7.24, 6.17, 1.59], [6.16, 2.2, 9.24], [1.57, 4.85, 2.25], [9.4, 7.25, 3.3], [1.46, 8.58, 3.29], [3.79, 4.04, 6.73], [2.14, 2.33, 6.08], [0.25, 2.09, 4.21], [9.06, 7.38, 7.87], [9.35, 9.36, 1.77], [6.91, 6.17, 9.28], [3.17, 6.63, 2.16], [8.1, 3.66, 8.36], [1.0, 0.66, 2.18], [2.87, 9.7, 9.3], [5.39, 5.66, 2.91], [7.16, 5.9, 6.84], [2.67, 0.91, 0.68], [10.01, 5.1, 7.91], [4.84, 8.13, 9.54], [4.26, 0.2, 5.38], [9.86, 4.64, 3.86], [2.28, 8.65, 5.57], [10.26, 3.22, 9.43], [0.72, 9.17, 7.85], [4.53, 2.31, 0.77], [2.21, 0.63, 4.31], [0.04, 2.98, 1.82], [5.01, 1.78, 6.95], [8.7, 9.77, 6.94], [10.02, 2.74, 6.8], [6.78, 7.2, 4.27], [9.04, 9.3, 9.35], [7.42, 1.91, 6.81], [0.66, 5.41, 10.22], [4.17, 4.05, 9.32], [0.87, 9.23, 0.17], [1.9, 3.4, 8.17], [2.68, 0.23, 7.04], [3.66, 1.72, 8.85], [8.04, 9.39, 4.29], [1.21, 1.18, 8.7], [8.67, 1.29, 2.59], [4.11, 2.44, 4.7], [5.92, 4.07, 7.8], [3.45, 4.76, 4.1], [4.93, 6.12, 0.37], [9.38, 6.21, 5.59], [4.83, 6.19, 7.97], [5.13, 10.29, 0.21], [4.45, 0.84, 2.72], [3.11, 8.02, 7.7], [6.87, 0.15, 8.49], [10.17, 8.41, 5.48], [7.0, 8.46, 0.19], [3.14, 6.32, 6.08], [6.45, 10.05, 6.17], [5.63, 9.21, 4.07], [7.75, 0.44, 0.26], [0.93, 7.29, 1.56], [5.27, 5.61, 5.44], [2.57, 7.34, 10.04], [2.02, 3.09, 0.31], [1.0, 6.97, 6.86], [6.08, 3.48, 5.5], [5.13, 7.95, 6.27], [5.26, 8.0, 1.93], [8.3, 2.62, 0.24], [9.09, 1.29, 8.48]], "P": [[0.57, 7.28, 9.1], [2.77, 5.24, 0.26], [7.83, 7.93, 6.02], [9.68, 5.47, 1.86], [6.56, 1.99, 1.6], [7.52, 8.18, 2.42], [8.78, 0.94, 5.26], [8.51, 4.26, 6.15], [1.53, 3.78, 4.2], [3.51, 9.3, 3.5]]}}, "density": {"method": "The volume that VASP's r²SCAN gave after the learned potential's quench.", "known_error": "Against 31 measured amorphous metals it was 3% high on average, and its root-mean-square error in a change was 9%.", "g_per_cm3": 8.51}}